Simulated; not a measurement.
{"formula": "Al3H7S", "space_group": "P3m1", "property": "Bader charges", "method": {"name": "r²SCAN+rVV10, with Bader's analysis of the density", "program": "our DFT code", "known_error": "In our tests on over 100 crystals, our DFT code's and VASP's mean charges of an element differed by 0.01 e in the median, and by about 0.3 e at most, in perchlorates, where our DFT code's match a calculation with all the electrons."}, "notes": ["A Bader charge is not an oxidation state: in a salt it's usually smaller, and in an alloy it also counts how the atoms share the space.", "Our own script averages the atoms' charges, and gives any maximum of the density on a bond between two like atoms of a non-metal or metalloid to those atoms.", "The remaining notes are on the crystal's structure and ground state.", "The gap in r²SCAN+rVV10 is typically 20 to 30% too narrow, by our tests."], "values": {"mean_charges_e": {"Al": 2.38, "H": -0.8, "S": -1.56}, "mean_basin_volumes_Å3": {"Al": 4.6, "H": 11.9, "S": 34.8}}, "structure": {"cell": {"a": 5.569, "c": 5.407}, "sites": [["Al", "3d", 0.1674, 0.8326, 0], ["H", "1a", 0, 0, 0.2037], ["H", "3d", 0.4762, 0.5238, 0.1684], ["H", "3d", 0.8533, 0.1467, 0.8665], ["S", "1b", "1/3", "2/3", 0.6946]], "relaxed_in": "r²SCAN+rVV10", "starting_structure": "a calculated one from the Alexandria database"}, "ground_state": {"method": "r²SCAN+rVV10", "program": "our DFT code", "energy_above_hull_meV_per_atom": 73, "magnetic_order": "none"}, "notes_on_the_results": {"notes": ["The basins leave out 9% of the cell, where the density is under 0.001 electrons per bohr³."]}, "run_times": {"this_property": ["Our DFT code, r²SCAN+rVV10 single point with Bader charges (11 atoms, 336 k-points): 42 s on 4 vCPUs (Intel Xeon)."]}}